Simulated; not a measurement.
{"formula": "Mn3Fe", "space_group": "Immm", "property": "magnetocrystalline anisotropy and orbital moments", "method": {"name": "r²SCAN with spin–orbit coupling, in the projected form, by second variation, summed by tetrahedra", "program": "dft", "known_error": "On 20 ferromagnetic metals in our tests, given their measured structures and orders, it had the measured easy direction for 16 and the anisotropy constant within a factor of two for 10, but another order can reverse its sign. r²SCAN has no unique form for spins that can tilt. On 60 random magnets with small cells, in the DFT code but with smearing, older PAW data and coarser k-meshes, the spin–orbit part in its multicollinear form, which we trust less, differed from the projected form's by a median of 21%, and had the other sign for 6. In the projected form, second variation came within 10% of self-consistent runs for 56 of the 58 of those that had both."}, "notes": ["The anisotropy is for 0 K, and includes the dipolar energy. We haven't tested the orbital moments against measurements.", "The remaining notes are on the crystal's structure and ground state.", "r²SCAN puts the magnetic metals Cr, Fe and Co too low in energy beside many of their compounds, so one that has been made can seem unstable, most of all where that element is among its competing phases.", "r²SCAN can give a metal moments that are too large, or that the real one lacks, and can choose the wrong order.", "r²SCAN's large moments on Mn made several metals' volumes over 5% too large in our tests."], "caution": "The crystal's structure or ground state is in some doubt; see the notes after the results.", "values": {"anisotropy_constant_MJ_per_m3": 0.19, "anisotropy_energy_meV_per_magnetic_atom": 0.015, "easy_axis": "a", "hard_axis": "c", "direction_is_clear_of_the_k_point_error": true, "orbital_moments_μB": {"spins along a": {"Mn1": 0.011, "Mn2": 0.01, "Fe": 0.029}, "spins along b": {"Mn1": 0.009, "Mn2": 0.012, "Fe": 0.03}}}, "structure": {"cell": {"a": 3.236, "b": 3.94, "c": 7.895}, "sites": [["Mn", "2a", 0, 0, 0], ["Mn", "4j", 0.5, 0, 0.2517], ["Fe", "2c", 0.5, 0.5, 0]], "relaxed_in": "r²SCAN", "starting_structure": "a calculated one from the Alexandria database"}, "ground_state": {"method": "r²SCAN", "program": "dft", "energy_above_hull_meV_per_atom": 47, "magnetic_order": "antiferromagnetic"}, "notes_on_the_results": {"notes": ["In the calculated order, spins are opposed in all of the Mn2–Mn2 pairs at 2.55 Å and in all of the Mn1–Mn2 pairs at 2.56 Å. An element's sites are numbered as they come in the structure. The real crystal's pattern can be another.", "Spin–orbit coupling is added to the collinear state by second variation. In r²SCAN the spin moments within atomic spheres are Mn1 ±3.16, Mn2 ±3.31, Fe ±1.74 μB. The magnetic atoms are taken to be those of Mn1, Mn2 and Fe.", "The easiest direction is a. Spins along b cost 0.0147 meV per magnetic atom more, and along c, the hardest, 0.0595. The barrier between the first two is K = 0.187 MJ/m³, to within about 0.029 from the k-points and how they are summed.", "In meV per magnetic atom, the energy along b less that along a is made of +0.0107 from spin–orbit coupling in second variation with smearing, +0.0046 from removing the smearing and −0.0006 from the dipolar fields between the atoms (without a sample's shape). Half the change in each element's spin–orbit energy is Mn +0.0023, Fe +0.0089. That splits what two elements cause together equally between them, and would add up to the first part if second order were exact.", "Orbital moments are means over a site's atoms, projected on orthogonalised (Löwdin) atomic orbitals, in second variation, and positive where parallel to the atom's spin.", "The dipolar part is summed over the spin density of the run without spin–orbit coupling. It leaves out each atom's field on itself, taking an atom to be all the points that lie nearest to it. With touching spheres as the atoms, it would be −0.0018 meV per magnetic atom, in place of −0.0006.", "In its projected form, r²SCAN sees the spin density only along the direction that is being tested, so a tilt of the spins away from that direction has no exchange field.", "The moments in this calculation differ from the ground state's by up to 0.15 μB, so it may be in another electronic state, with another anisotropy.", "The finest k-mesh has 3,456 points. The directions' energies are summed on it by tetrahedra, which have no smearing but converge more slowly with the k-mesh. The density, the spin and orbital moments and the elements' shares have a Gaussian smearing of 0.1 eV. The PAW data and the cutoff, of 561 eV, are the defaults of the DFT code.", "The remaining notes are on the crystal's structure and ground state.", "The crystal's relaxation moved far from the starting structure.", "The crystal's relaxation began in space group Imm2 with 4 atoms in the primitive cell, and ended within 0.03 Å of the higher symmetry of space group Immm."]}, "run_times": {"this_property": ["r²SCAN single point (8 atoms, 432 k-points, spin-polarised): 62 s on 4 vCPUs (Intel Xeon).", "NumPy and SciPy, dipolar sum over the spin density: 6 s on 4 vCPUs (Intel Xeon).", "r²SCAN single point with force-theorem magnetic anisotropy, continued from the converged state (8 atoms, 432 k-points, 3,456-point k-mesh for the non-self-consistent bands, spin-polarised): 13 min on 4 vCPUs (Intel Xeon).", "Together these used 55 vCPU-minutes."]}}